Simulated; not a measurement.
{"formula": "Tl2O3", "space_group": "Ia-3", "property": "the band gap in LAK, TASK, mTASK or HLE17, semilocal stand-ins for a hybrid", "method": {"name": "a meta-GGA made for gaps, starting from the crystal as relaxed in r²SCAN", "program": "VASP 6.6.1", "settings": {"functional": "LAK"}, "run_in": "LAK", "in_general": "Each meta-GGA is self-consistent on the ground state's structure and magnetic order, without spin–orbit coupling. Against measured gaps, our mean signed errors for s–p semiconductors and for insulators over 4.5 eV were: TASK +0.1 and −0.5 eV, mTASK +0.4 and +0.5, LAK −0.2 and −2.4, HLE17 −0.3 and −1.7, and r²SCAN −0.6 and −2.5. All were low for oxides with empty d shells, and TASK averaged −0.7 in oxides and fluorides. VASP gives the levels, and our own scripts find the band edges. Any check in GPAW calls Libxc through a wrapper of our own for LAK and HLE17, and makes some of its PAW files afresh."}, "values": {"band_gap_in_LAK_in_eV": 0, "excess_of_the_least_direct_gap_over_the_band_gap_in_LAK_in_eV": null}, "structure": {"cell": {"a": 10.604}, "sites": [["Tl", "8a", 0, 0, 0], ["Tl", "24d", 0.2831, 0, 0.25], ["O", "48e", 0.0958, 0.1387, 0.6329]], "relaxed_in": "r²SCAN", "starting_structure": "a measured one from the Crystallography Open Database"}, "notes_on_the_results": {"notes": ["Band gap in LAK, by VASP, on the structure that r²SCAN gave: none, or under 0.05 eV, as the valence and conduction bands touch or nearly do. The valence bands' top is at Γ, and the conduction bands' bottom at a point near k = (0.12, 0.09, 0.03). The bands cross or nearly do, for instance at Γ. Here k is in the reciprocal axes of the conventional cell.", "Band gap in r²SCAN itself, by our DFT code in the ground state: none, or under 0.05 eV, as the valence and conduction bands touch or nearly do. The valence bands' top is at Γ, and the conduction bands' bottom at a point near k = (0.19, 0, 0.03). The bands cross or nearly do, for instance at Γ."]}, "run_times": {"this_calculation": ["VASP, LAK ground state and band-edge search (40 atoms, 4×4×4 k-mesh): 76 min on 16 vCPUs (AMD EPYC)."]}}